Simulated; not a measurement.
{"series": "Ions by the loss of NHMe from PH₃₋ₙ(NHMe)ₙ, in the gas", "what_changes": "the number of H ligands that NHMe replaces, n", "about": "These values are gathered from the members' own records, and the series may have further members that aren't given here. A pair of members is compared in the methods that have both. The methods disagree on it if two put it in opposite orders, each by more than any stated margin, and it's otherwise too close to tell if one is within that margin. Signs are counted likewise. A percentage is null where the mean size is within the margin. Agreement between methods doesn't show that they're right.", "quantities": [{"quantity": "the threshold at 0 K of dissociative attachment, with the electron on what is lost, in eV", "methods_and_checks": ["A threshold is the least energy that an electron has to bring for the parts at rest, with no barrier or resonance calculated, and a negative one means that the step gives out energy. Single points in PySCF, in a triple-zeta basis with diffuse functions (quadruple zeta for CCSD(T)), on ωB97X-D3(BJ) structures, with a shared spin–orbit shift and, unless the value is vertical, zero-point energy. A member may never have been made. Each ion has the lowest form that any start reached. Other isomers weren't searched for, and may lie lower. Thresholds of attachment aren't checked against measurements."], "members": [{"member": "e⁻ + PH2(NHMe) → PH2 + NHMe⁻", "ωB97M-V": 2.7, "PBE0-D3(BJ)": 2.67, "r²SCAN-D4": 2.5, "B2GP-PLYP-D3(BJ)": 2.63, "CCSD(T)": 2.59}, {"member": "e⁻ + PH(NHMe)2 → PH(NHMe) + NHMe⁻", "ωB97M-V": 2.77, "PBE0-D3(BJ)": 2.73, "r²SCAN-D4": 2.58, "B2GP-PLYP-D3(BJ)": 2.71, "CCSD(T)": 2.71}, {"member": "e⁻ + P(NHMe)3 → P(NHMe)2 + NHMe⁻", "ωB97M-V": 2.91, "PBE0-D3(BJ)": 2.85, "r²SCAN-D4": 2.71, "B2GP-PLYP-D3(BJ)": 2.86, "CCSD(T)": 2.87}], "agreement": {"margin": 0.05, "all methods": {"on_each_member's_sign": {"agree": 3, "disagree": 0}, "on_each_pair's_order": {"agree": 3, "disagree": 0}}, "PBE0-D3(BJ) against ωB97M-V": {"on_each_member's_sign": {"agree": 3, "disagree": 0}, "on_each_pair's_order": {"agree": 3, "disagree": 0}, "mean_difference": -0.0433, "mean_absolute_difference_as_percent_of_the_mean_size": 1.6, "mean_absolute_difference_in_changes_between_members_as_percent_of_their_mean_size": 14.3}, "r²SCAN-D4 against ωB97M-V": {"on_each_member's_sign": {"agree": 3, "disagree": 0}, "on_each_pair's_order": {"agree": 3, "disagree": 0}, "mean_difference": -0.197, "mean_absolute_difference_as_percent_of_the_mean_size": 7.0, "mean_absolute_difference_in_changes_between_members_as_percent_of_their_mean_size": 4.8}, "B2GP-PLYP-D3(BJ) against ωB97M-V": {"on_each_member's_sign": {"agree": 3, "disagree": 0}, "on_each_pair's_order": {"agree": 3, "disagree": 0}, "mean_difference": -0.06, "mean_absolute_difference_as_percent_of_the_mean_size": 2.1, "mean_absolute_difference_in_changes_between_members_as_percent_of_their_mean_size": 9.5}, "CCSD(T) against ωB97M-V": {"on_each_member's_sign": {"agree": 3, "disagree": 0}, "on_each_pair's_order": {"agree": 3, "disagree": 0}, "mean_difference": -0.07, "mean_absolute_difference_as_percent_of_the_mean_size": 2.5, "mean_absolute_difference_in_changes_between_members_as_percent_of_their_mean_size": 33.3}}}, {"quantity": "the threshold at 0 K of dissociative ionisation, in eV", "methods_and_checks": ["A threshold is the least energy that an electron has to bring for the parts at rest, with no barrier or resonance calculated, and a negative one means that the step gives out energy. Single points in PySCF, in a triple-zeta basis with diffuse functions (quadruple zeta for CCSD(T)), on ωB97X-D3(BJ) structures, with a shared spin–orbit shift and, unless the value is vertical, zero-point energy. A member may never have been made. Each ion has the lowest form that any start reached. Other isomers weren't searched for, and may lie lower. The check that follows covers only the members that are marked as within it. On 16 measured thresholds of dissociative ionisation (of halomethanes, three hydrides and three carbonyls), ωB97M-V is off by a mean of 0.25 eV (2.1%), which passes the limit of 3% that was set beforehand, as do its trends."], "members": [{"member": "e⁻ + PH2(NHMe) → PH2⁺ + NHMe + 2 e⁻", "ωB97M-V": 12.77, "PBE0-D3(BJ)": 12.93, "r²SCAN-D4": 12.91, "B2GP-PLYP-D3(BJ)": 12.79, "CCSD(T)": 12.82}, {"member": "e⁻ + PH(NHMe)2 → PH(NHMe)⁺ + NHMe + 2 e⁻", "ωB97M-V": 10.06, "PBE0-D3(BJ)": 10.09, "r²SCAN-D4": 9.94, "B2GP-PLYP-D3(BJ)": 10.01, "CCSD(T)": 10.07}, {"member": "e⁻ + P(NHMe)3 → P(NHMe)2⁺ + NHMe + 2 e⁻", "ωB97M-V": 8.76, "PBE0-D3(BJ)": 8.73, "r²SCAN-D4": 8.57, "B2GP-PLYP-D3(BJ)": 8.7, "CCSD(T)": 8.83}], "agreement": {"margin": 0.05, "all methods": {"on_each_member's_sign": {"agree": 3, "disagree": 0}, "on_each_pair's_order": {"agree": 3, "disagree": 0}}, "PBE0-D3(BJ) against ωB97M-V": {"on_each_member's_sign": {"agree": 3, "disagree": 0}, "on_each_pair's_order": {"agree": 3, "disagree": 0}, "mean_difference": 0.0533, "mean_absolute_difference_as_percent_of_the_mean_size": 0.7, "mean_absolute_difference_in_changes_between_members_as_percent_of_their_mean_size": 4.7}, "r²SCAN-D4 against ωB97M-V": {"on_each_member's_sign": {"agree": 3, "disagree": 0}, "on_each_pair's_order": {"agree": 3, "disagree": 0}, "mean_difference": -0.0567, "mean_absolute_difference_as_percent_of_the_mean_size": 1.4, "mean_absolute_difference_in_changes_between_members_as_percent_of_their_mean_size": 8.2}, "B2GP-PLYP-D3(BJ) against ωB97M-V": {"on_each_member's_sign": {"agree": 3, "disagree": 0}, "on_each_pair's_order": {"agree": 3, "disagree": 0}, "mean_difference": -0.03, "mean_absolute_difference_as_percent_of_the_mean_size": 0.4, "mean_absolute_difference_in_changes_between_members_as_percent_of_their_mean_size": 2.0}, "CCSD(T) against ωB97M-V": {"on_each_member's_sign": {"agree": 3, "disagree": 0}, "on_each_pair's_order": {"agree": 3, "disagree": 0}, "mean_difference": 0.0433, "mean_absolute_difference_as_percent_of_the_mean_size": 0.4, "mean_absolute_difference_in_changes_between_members_as_percent_of_their_mean_size": 1.5}}}, {"quantity": "the threshold at 0 K of dissociative attachment, with the electron on what remains, in eV", "methods_and_checks": ["A threshold is the least energy that an electron has to bring for the parts at rest, with no barrier or resonance calculated, and a negative one means that the step gives out energy. Single points in PySCF, in a triple-zeta basis with diffuse functions (quadruple zeta for CCSD(T)), on ωB97X-D3(BJ) structures, with a shared spin–orbit shift and, unless the value is vertical, zero-point energy. A member may never have been made. Each ion has the lowest form that any start reached. Other isomers weren't searched for, and may lie lower. Thresholds of attachment aren't checked against measurements."], "members": [{"member": "e⁻ + PH2(NHMe) → PH2⁻ + NHMe", "ωB97M-V": 1.86, "PBE0-D3(BJ)": 1.8, "r²SCAN-D4": 1.63, "B2GP-PLYP-D3(BJ)": 1.89, "CCSD(T)": 1.81}, {"member": "e⁻ + PH(NHMe)2 → PH(NHMe)⁻ + NHMe", "ωB97M-V": 2.51, "PBE0-D3(BJ)": 2.45, "r²SCAN-D4": 2.29, "B2GP-PLYP-D3(BJ)": 2.52, "CCSD(T)": 2.46}, {"member": "e⁻ + P(NHMe)3 → P(NHMe)2⁻ + NHMe", "ωB97M-V": 2.76, "PBE0-D3(BJ)": 2.69, "r²SCAN-D4": 2.55, "B2GP-PLYP-D3(BJ)": 2.77, "CCSD(T)": 2.73}], "agreement": {"margin": 0.05, "all methods": {"on_each_member's_sign": {"agree": 3, "disagree": 0}, "on_each_pair's_order": {"agree": 3, "disagree": 0}}, "PBE0-D3(BJ) against ωB97M-V": {"on_each_member's_sign": {"agree": 3, "disagree": 0}, "on_each_pair's_order": {"agree": 3, "disagree": 0}, "mean_difference": -0.0633, "mean_absolute_difference_as_percent_of_the_mean_size": 2.7, "mean_absolute_difference_in_changes_between_members_as_percent_of_their_mean_size": 1.1}, "r²SCAN-D4 against ωB97M-V": {"on_each_member's_sign": {"agree": 3, "disagree": 0}, "on_each_pair's_order": {"agree": 3, "disagree": 0}, "mean_difference": -0.22, "mean_absolute_difference_as_percent_of_the_mean_size": 9.3, "mean_absolute_difference_in_changes_between_members_as_percent_of_their_mean_size": 2.2}, "B2GP-PLYP-D3(BJ) against ωB97M-V": {"on_each_member's_sign": {"agree": 3, "disagree": 0}, "on_each_pair's_order": {"agree": 3, "disagree": 0}, "mean_difference": 0.0167, "mean_absolute_difference_as_percent_of_the_mean_size": 0.7, "mean_absolute_difference_in_changes_between_members_as_percent_of_their_mean_size": 2.2}, "CCSD(T) against ωB97M-V": {"on_each_member's_sign": {"agree": 3, "disagree": 0}, "on_each_pair's_order": {"agree": 3, "disagree": 0}, "mean_difference": -0.0433, "mean_absolute_difference_as_percent_of_the_mean_size": 1.8, "mean_absolute_difference_in_changes_between_members_as_percent_of_their_mean_size": 2.2}}}]}